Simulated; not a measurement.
{"case": "Br as an interstitial at the interface of Ge on Si₀.₂₅Ge₀.₇₅(001)", "method": "The results below are calculated by density functional theory, and not measured. Each follows the name of its functional. The learned potential PET-MAD relaxed 185 starting structures. From its lowest, the roomiest holes, forms found in other regions and displacements of the best, r²SCAN in our DFT code (PAW, 500 eV, Gaussian smearing of 0.1 eV) relaxed 44 to 0.02 eV/Å on a shifted 3×3 k-mesh, and gave the listed sites' values on 7×7. The cell keeps the clean superlattice's size. HSE06, also in our DFT code, ran on the whole cell at r²SCAN's structures. Its value is its difference from r²SCAN on 2×2, added to r²SCAN's. Taking that on 2×2 with another shift instead moves the energies and shifts that are given by up to 0.01 eV. For 1 of HSE06's sites our DFT code warned that a state with a gap or unpaired electrons might lie lower, which wasn't pursued. Band edges are the bulk crystal's in the same functional, placed in the cell by the potential at its atoms. For the lower density, only each region's lowest site, and any undistorted rival of a distorted one, were relaxed again by r²SCAN in a wider cell, with spin where they had it and values on 4×4. The meshes leave a change of under about 0.03 eV between the densities unresolved. As an exception, a form of much lower energy that had been set aside was also relaxed in the wider cell, without spin. A site has spin only where a moment is given. Nothing has spin–orbit coupling.", "check_against_measurements": "Eight partition energies, of B, P and As between Si or Ge and SiGe and of Be and Zn at junctions on GaAs and InP, were compared with values worked out from measured concentrations, after scaling to the measured alloy where that differed. r²SCAN had the preferred side right in all eight and missed them by 0.05 eV (root mean square), and HSE06 by 0.07 eV, against 0.12 eV for guessing no preference. Arsenic was tested only against Ge, and the values on Si are means over two ordered alloys, of which that with 25% Ge gave P no preference. No measurement tested the segregation energies to the interface itself, the shifts, the offsets, any interstitial, any other dopant or host, or any other sort of junction.", "numerical_checks": "In 13 cases at such junctions, r²SCAN single points in VASP came within 0.02 eV of our DFT code's for one segregation energy each and any shift, and a finer k-mesh moved those by up to 0.02 eV. A longer search found no lower site for that energy. In eight more, with Li, Na, Cu, Br, Tl, Pb, Sc and Cd, r²SCAN in VASP came within 0.03 eV.", "limits": "This is one ordered interface at 0 K, with one dopant atom in each cell. It has no steps, dislocations, vacancies, clusters or second phases, which can dominate a real sample, and nothing tests whether so much of the dopant would dissolve.", "interface": "Calculated figures here are r²SCAN's, unless another method is named. The cell is a coherent (001) superlattice of 28 Å of Si₀.₂₅Ge₀.₇₅ and 29 Å of Ge, in the diamond structure, at r²SCAN's lattice constant of Si₀.₂₅Ge₀.₇₅ (a = 5.610 Å). The Ge is compressed by 1.2% in the plane. The Si₀.₂₅Ge₀.₇₅ is an ordered stand-in for the random alloy, in which every atom has one Si and three Ge neighbours. Its planes come in pairs, alternately of pure Ge and half Si, and it ends at both faces in one plane of pure Ge. The atoms and the period were relaxed in r²SCAN from the ideal lattice's sites. No intermixed or stepped interface was tried, and there are no dislocations.", "definitions": "The segregation energy is that of the cell with Br on the lowest site found at the interface, less that with it on the lowest found in one side's interior, both as an interstitial. It is negative where the dopant prefers the interface, which reaches from about 2.8 Å under the boundary to 2.9 Å over it. The boundary is the height at which Si₀.₂₅Ge₀.₇₅, below, meets Ge. The energies in sites count from that lowest site at the interface. Every cell is neutral and has one dopant, so in an interior too the dopants form a sheet. Its carriers can pass to the other side, 1 to 2 nm away, so that reference isn't a bulk crystal's at a set Fermi level. The shift is the rise that the dopant gives to the bands of Ge against those of Si₀.₂₅Ge₀.₇₅, from the electrostatic potential at each side's deep atoms, followed along its slope to the boundary. Only one of the cell's two interfaces is doped. An offset is the edge of Ge less that of Si₀.₂₅Ge₀.₇₅. Br was also tried in place of Ge or Si, with DFT only where the potential put that near the lowest. Sites that replace different atoms are compared at the chemical potentials that the crystals SiGe₃ and Ge set.", "warnings": ["The alloy is one ordered arrangement. In r²SCAN two such alloys on Si departed from a steady trend with Ge by about 0.1 eV in the conduction offset and 0.06 eV in donors' energies, so smaller values needn't have a random alloy's sign.", "Some of these results are doubtful; see the notes after them."], "dopant_density_in_1e14_per_cm2": 1.59, "segregation_energy_eV": {"from the interior of Si₀.₂₅Ge₀.₇₅": {"r2SCAN": -0.14, "HSE06": -0.14}, "from the interior of Ge": {"r2SCAN": null, "HSE06": null}}, "band_offset_shift_eV": {"r2SCAN": null, "HSE06": null}, "lowest_site_at_the_interface": {"relaxed_in": "r2SCAN", "place": "the interface", "sort": "as an interstitial", "height_over_the_boundary_A": -2.1, "neighbours": "1 Si at 2.38 Å and 2 Ge at 2.46 to 2.88 Å", "largest_move_of_another_atom_A": 1.0}, "partition_energy_eV": {"inside Ge less inside Si₀.₂₅Ge₀.₇₅": {"r2SCAN": null, "HSE06": null}}, "band_offsets_eV": {"r2SCAN": {"clean": {"valence": 0.2, "conduction": 0.07}}, "HSE06": {"clean": {"valence": 0.21, "conduction": 0.06}}}, "at_a_lower_density_in_r2SCAN": {"dopant_density_in_1e14_per_cm2": 0.79, "segregation_energy_eV": {"from the interior of Si₀.₂₅Ge₀.₇₅": 0.01, "from the interior of Ge": -0.04}, "band_offset_shift_eV": null, "neighbours_at_the_interface": "1 Si at 2.28 Å and 1 Ge at 2.48 Å"}, "sites": [{"relaxed_in": "r2SCAN", "place": "the interior of Si₀.₂₅Ge₀.₇₅", "sort": "as an interstitial", "height_over_the_boundary_A": -16.2, "neighbours": "1 Si at 2.30 Å and 2 Ge at 2.48 to 2.82 Å", "largest_move_of_another_atom_A": 1.1, "counts_as_the_interface": false, "energy_eV": {"r2SCAN": 0.14, "HSE06": 0.14}}, {"relaxed_in": "r2SCAN", "place": "the interface", "sort": "as an interstitial", "height_over_the_boundary_A": -2.1, "neighbours": "1 Si at 2.38 Å and 2 Ge at 2.46 to 2.88 Å", "largest_move_of_another_atom_A": 1.0, "counts_as_the_interface": true, "energy_eV": {"r2SCAN": 0.0, "HSE06": 0.0}, "band_offset_shift_eV": {"r2SCAN": null, "HSE06": null}}, {"relaxed_in": "r2SCAN", "place": "the interface", "sort": "as an interstitial", "height_over_the_boundary_A": -2.0, "neighbours": "2 Ge at 2.42 to 2.49 Å", "largest_move_of_another_atom_A": 0.9, "counts_as_the_interface": true, "energy_eV": {"r2SCAN": 0.16}, "band_offset_shift_eV": {"r2SCAN": null}}, {"relaxed_in": "r2SCAN", "place": "the interface", "sort": "as an interstitial", "height_over_the_boundary_A": -2.0, "neighbours": "1 Si at 2.28 Å and 1 Ge at 2.52 Å", "largest_move_of_another_atom_A": 1.1, "counts_as_the_interface": true, "energy_eV": {"r2SCAN": 0.16}, "band_offset_shift_eV": {"r2SCAN": null}}, {"relaxed_in": "r2SCAN", "place": "the interface", "sort": "as an interstitial", "height_over_the_boundary_A": 0.8, "neighbours": "10 Ge at 2.61 to 3.03 Å", "counts_as_the_interface": true, "energy_eV": {"r2SCAN": 1.79}, "band_offset_shift_eV": {"r2SCAN": null}}, {"relaxed_in": "r2SCAN", "place": "the interior of Ge", "sort": "as an interstitial", "height_over_the_boundary_A": 13.6, "neighbours": "10 Ge at 2.64 to 3.03 Å", "counts_as_the_interface": false, "energy_eV": {"r2SCAN": 1.7}}, {"relaxed_in": "r2SCAN", "place": "the interior of Ge", "sort": "as an interstitial", "height_over_the_boundary_A": 15.0, "neighbours": "10 Ge at 2.65 to 3.03 Å", "counts_as_the_interface": false, "energy_eV": {"r2SCAN": 1.7, "HSE06": 1.72}}], "change_in_an_electrons_potential_energy": {"about": "In r²SCAN, with the dopant on that lowest site: the median over the other atoms in slices of 4 Å, against the deep atoms of Si₀.₂₅Ge₀.₇₅.", "height_over_the_boundary_A": [-26, -22, -18, -14, -11, -6, -2, 2, 6, 10, 14, 18, 22, 26], "eV": [-0.01, 0.0, 0.0, 0.0, 0.0, -0.02, -0.1, -0.03, -0.01, -0.01, -0.01, -0.01, -0.01, -0.01]}, "why_null": ["For r²SCAN's segregation energy from Ge, HSE06's segregation energy from Ge, r²SCAN's partition energy and HSE06's partition energy: the low forms of this sort in the interior of Ge all bond across the cell, and the site that is left lies so far above them that it may not be a lone dopant's lowest.", "For r²SCAN's shift, HSE06's shift, the lower density's shift and a shift in sites: the doped cell has a partly filled band or bent bands, so that the shift depends on where it's read."], "structures": {"about": "Cartesian positions in Å, both relaxed in r²SCAN. The doped one has the lowest site at the interface, and began from PET-MAD's relaxed structure. Atoms count from 1.", "cell": [[7.9337, 0.0, 0.0], [0.0, 7.9337, 0.0], [0.0, 0.0, 56.6369]], "boundary_z": 28.04, "clean": ["Ge 3.970 2.015 0.713", "Ge 0.004 5.982 0.713", "Ge 3.971 5.920 0.713", "Ge 0.004 1.953 0.713", "Si 0.030 0.001 2.122", "Si 3.997 3.967 2.122", "Ge 3.938 0.001 2.108", "Ge -0.028 3.967 2.108", "Si 1.968 0.000 3.495", "Si 5.935 3.967 3.495", "Ge 5.970 0.001 3.479", "Ge 2.004 3.967 3.479", "Ge 1.986 1.965 4.889", "Ge 5.952 5.932 4.889", "Ge 1.985 5.969 4.889", "Ge 5.952 2.003 4.889", "Ge 3.969 2.007 6.322", "Ge 0.002 5.974 6.322", "Ge 3.969 5.927 6.322", "Ge 0.002 1.960 6.322", "Si 0.023 0.000 7.724", "Si 3.990 3.967 7.724", "Ge 3.944 0.000 7.723", "Ge -0.023 3.967 7.723", "Si 1.964 0.000 9.097", "Si 5.931 3.967 9.097", "Ge 5.973 0.000 9.094", "Ge 2.006 3.967 9.094", "Ge 1.984 1.962 10.497", "Ge 5.951 5.929 10.497", "Ge 1.984 5.972 10.497", "Ge 5.950 2.005 10.497", "Ge 3.967 2.005 11.931", "Ge 0.001 5.972 11.931", "Ge 3.967 5.928 11.930", "Ge 0.000 1.961 11.930", "Si 0.020 0.000 13.332", "Si 3.988 3.967 13.331", "Ge 3.945 0.000 13.333", "Ge -0.022 3.967 13.333", "Si 1.962 0.000 14.704", "Si 5.929 3.967 14.705", "Ge 5.972 -0.001 14.704", "Ge 2.006 3.966 14.704", "Ge 1.983 1.961 16.106", "Ge 5.949 5.928 16.106", "Ge 1.982 5.972 16.105", "Ge 5.949 2.005 16.106", "Ge 3.966 2.004 17.539", "Ge -0.001 5.971 17.539", "Ge 3.966 5.928 17.539", "Ge -0.001 1.961 17.539", "Si 0.019 0.000 18.939", "Si 3.986 3.966 18.939", "Ge 3.944 -0.001 18.942", "Ge -0.023 3.966 18.942", "Si 1.960 -0.001 20.312", "Si 5.927 3.966 20.312", "Ge 5.972 -0.001 20.313", "Ge 2.005 3.966 20.313", "Ge 1.981 1.960 21.714", "Ge 5.948 5.926 21.714", "Ge 1.981 5.973 21.714", "Ge 5.948 2.006 21.714", "Ge 3.964 2.002 23.147", "Ge -0.003 5.969 23.147", "Ge 3.964 5.931 23.147", "Ge -0.003 1.964 23.147", "Si 0.015 0.000 24.541", "Si 3.982 3.966 24.541", "Ge 3.946 -0.001 24.557", "Ge -0.021 3.966 24.557", "Si 1.952 -0.001 25.914", "Si 5.919 3.966 25.914", "Ge 5.978 -0.001 25.928", "Ge 2.011 3.966 25.929", "Ge 1.978 1.952 27.324", "Ge 5.945 5.919 27.324", "Ge 1.978 5.980 27.323", "Ge 5.945 2.013 27.323", "Ge 3.962 1.975 28.755", "Ge -0.005 5.942 28.755", "Ge 3.962 5.959 28.755", "Ge -0.005 1.992 28.755", "Ge -0.013 0.000 30.176", "Ge 3.954 3.967 30.176", "Ge 3.972 0.000 30.192", "Ge 0.005 3.967 30.192", "Ge 1.976 0.000 31.605", "Ge 5.943 3.967 31.606", "Ge 5.951 0.000 31.622", "Ge 1.984 3.967 31.621", "Ge 1.980 1.980 33.043", "Ge 5.947 5.946 33.044", "Ge 1.980 5.954 33.043", "Ge 5.947 1.987 33.043", "Ge 3.964 1.982 34.473", "Ge -0.003 5.949 34.473", "Ge 3.964 5.952 34.473", "Ge -0.003 1.985 34.473", "Ge -0.004 0.001 35.902", "Ge 3.963 3.967 35.901", "Ge 3.966 0.000 35.904", "Ge -0.001 3.967 35.904", "Ge 1.981 0.000 37.332", "Ge 5.948 3.967 37.331", "Ge 5.949 0.000 37.334", "Ge 1.982 3.967 37.334", "Ge 1.982 1.983 38.762", "Ge 5.948 5.950 38.762", "Ge 1.981 5.951 38.762", "Ge 5.948 1.984 38.762", "Ge 3.965 1.984 40.192", "Ge -0.002 5.950 40.192", "Ge 3.965 5.951 40.192", "Ge -0.002 1.984 40.192", "Ge -0.001 0.000 41.621", "Ge 3.966 3.967 41.622", "Ge 3.966 0.000 41.622", "Ge -0.001 3.967 41.622", "Ge 1.983 0.001 43.051", "Ge 5.950 3.967 43.052", "Ge 5.950 0.001 43.051", "Ge 1.983 3.968 43.051", "Ge 1.983 1.985 44.481", "Ge 5.950 5.951 44.481", "Ge 1.983 5.951 44.481", "Ge 5.950 1.984 44.481", "Ge 3.966 1.984 45.911", "Ge 0.000 5.951 45.911", "Ge 3.966 5.950 45.911", "Ge 0.000 1.983 45.911", "Ge 0.001 0.000 47.342", "Ge 3.968 3.967 47.342", "Ge 3.966 0.001 47.340", "Ge 0.000 3.967 47.340", "Ge 1.985 0.001 48.772", "Ge 5.952 3.968 48.772", "Ge 5.949 0.001 48.769", "Ge 1.983 3.968 48.769", "Ge 1.984 1.986 50.200", "Ge 5.951 5.953 50.200", "Ge 1.985 5.950 50.200", "Ge 5.951 1.983 50.200", "Ge 3.968 1.988 51.630", "Ge 0.001 5.955 51.630", "Ge 3.968 5.947 51.630", "Ge 0.001 1.980 51.630", "Ge 0.006 0.001 53.068", "Ge 3.972 3.967 53.068", "Ge 3.965 0.000 53.051", "Ge -0.002 3.968 53.052", "Ge 1.995 0.001 54.497", "Ge 5.961 3.967 54.498", "Ge 5.944 0.001 54.481", "Ge 1.976 3.968 54.481", "Ge 1.987 1.993 55.918", "Ge 5.954 5.960 55.918", "Ge 1.987 5.942 55.918", "Ge 5.954 1.975 55.918"], "doped": ["Ge 3.970 2.027 0.702", "Ge 0.002 5.994 0.702", "Ge 3.970 5.932 0.702", "Ge 0.003 1.966 0.701", "Si 0.029 0.015 2.103", "Si 3.996 3.981 2.103", "Ge 3.937 0.015 2.088", "Ge -0.030 3.981 2.089", "Si 1.967 0.019 3.467", "Si 5.933 3.986 3.468", "Ge 5.969 0.020 3.452", "Ge 2.002 3.986 3.452", "Ge 1.983 1.985 4.854", "Ge 5.950 5.953 4.853", "Ge 1.983 5.990 4.852", "Ge 5.950 2.023 4.855", "Ge 3.966 2.033 6.279", "Ge 0.001 6.001 6.277", "Ge 3.966 5.954 6.277", "Ge 0.000 1.986 6.279", "Si 0.021 0.027 7.673", "Si 3.986 3.996 7.671", "Ge 3.941 0.027 7.671", "Ge -0.023 3.996 7.670", "Si 1.962 0.032 9.040", "Si 5.929 4.002 9.033", "Ge 5.970 0.031 9.033", "Ge 2.003 4.001 9.035", "Ge 1.981 1.998 10.429", "Ge 5.948 5.962 10.430", "Ge 1.981 6.006 10.434", "Ge 5.948 2.041 10.421", "Ge 3.969 2.048 11.849", "Ge -0.004 6.011 11.858", "Ge 3.966 5.967 11.858", "Ge -0.007 2.003 11.848", "Si 0.013 0.047 13.242", "Si 3.988 4.004 13.250", "Ge 3.947 0.047 13.243", "Ge -0.029 4.004 13.250", "Si 1.959 0.057 14.595", "Si 5.927 4.010 14.623", "Ge 5.969 0.051 14.616", "Ge 2.001 4.003 14.607", "Ge 1.979 2.003 16.012", "Ge 5.947 5.980 16.008", "Ge 1.978 6.028 15.968", "Ge 5.947 2.051 16.024", "Ge 3.957 2.053 17.448", "Ge 0.017 6.035 17.408", "Ge 3.941 5.990 17.405", "Ge 0.001 2.010 17.450", "Si 0.029 0.035 18.836", "Si 3.960 4.045 18.805", "Ge 3.924 0.034 18.835", "Ge 0.000 4.046 18.809", "Si 1.958 0.046 20.232", "Si 5.925 4.085 20.114", "Ge 5.965 0.008 20.175", "Ge 2.004 4.036 20.215", "Ge 1.978 2.026 21.612", "Ge 5.942 5.958 21.635", "Ge 1.979 6.023 21.653", "Ge 5.941 2.102 21.406", "Ge 4.064 2.124 22.910", "Ge -0.012 6.016 23.094", "Ge 3.965 5.973 23.102", "Ge -0.112 2.076 22.903", "Si -0.088 0.179 24.331", "Si 4.007 3.940 24.471", "Ge 4.070 0.178 24.345", "Ge -0.057 3.939 24.475", "Si 1.961 0.645 25.441", "Si 5.916 3.955 25.899", "Ge 5.991 0.039 25.889", "Ge 2.009 3.353 25.752", "Ge 1.977 1.626 27.561", "Ge 5.956 5.923 27.307", "Ge 1.992 4.974 27.971", "Ge 5.948 2.010 27.339", "Ge 4.024 1.937 28.862", "Ge -0.085 5.893 28.891", "Ge 4.060 5.908 28.884", "Ge -0.064 1.957 28.866", "Ge -0.049 -0.040 30.288", "Ge 4.036 3.917 30.325", "Ge 4.010 -0.044 30.300", "Ge -0.070 3.918 30.343", "Ge 1.978 -0.045 31.678", "Ge 5.945 3.858 31.826", "Ge 5.951 -0.050 31.771", "Ge 1.987 3.922 31.687", "Ge 1.983 1.935 33.121", "Ge 5.949 5.891 33.179", "Ge 1.983 5.907 33.122", "Ge 5.948 1.897 33.235", "Ge 3.938 1.931 34.596", "Ge 0.013 5.908 34.576", "Ge 3.951 5.911 34.577", "Ge 0.027 1.933 34.594", "Ge 0.016 -0.050 36.011", "Ge 3.953 3.927 36.002", "Ge 3.950 -0.050 36.015", "Ge 0.013 3.927 36.003", "Ge 1.982 -0.046 37.450", "Ge 5.949 3.930 37.413", "Ge 5.951 -0.038 37.417", "Ge 1.983 3.933 37.440", "Ge 1.983 1.948 38.857", "Ge 5.950 5.913 38.842", "Ge 1.983 5.910 38.869", "Ge 5.950 1.948 38.841", "Ge 3.971 1.954 40.272", "Ge -0.007 5.918 40.277", "Ge 3.973 5.918 40.276", "Ge -0.004 1.954 40.272", "Ge -0.003 -0.028 41.695", "Ge 3.971 3.936 41.698", "Ge 3.970 -0.028 41.695", "Ge -0.004 3.936 41.698", "Ge 1.984 -0.023 43.115", "Ge 5.951 3.942 43.124", "Ge 5.950 -0.022 43.121", "Ge 1.984 3.943 43.115", "Ge 1.984 1.962 44.538", "Ge 5.951 5.929 44.542", "Ge 1.984 5.929 44.538", "Ge 5.951 1.961 44.545", "Ge 3.966 1.968 45.963", "Ge 0.002 5.935 45.962", "Ge 3.967 5.934 45.962", "Ge 0.002 1.966 45.963", "Ge 0.003 -0.015 47.386", "Ge 3.968 3.953 47.386", "Ge 3.966 -0.015 47.384", "Ge 0.001 3.953 47.383", "Ge 1.986 -0.009 48.809", "Ge 5.953 3.958 48.807", "Ge 5.950 -0.009 48.805", "Ge 1.983 3.958 48.806", "Ge 1.985 1.978 50.229", "Ge 5.952 5.945 50.228", "Ge 1.985 5.941 50.230", "Ge 5.952 1.975 50.228", "Ge 3.968 1.986 51.651", "Ge 0.001 5.953 51.651", "Ge 3.969 5.944 51.651", "Ge 0.001 1.978 51.651", "Ge 0.005 0.000 53.081", "Ge 3.973 3.967 53.081", "Ge 3.964 0.000 53.064", "Ge -0.003 3.967 53.064", "Ge 1.994 0.005 54.503", "Ge 5.961 3.972 54.503", "Ge 5.943 0.006 54.486", "Ge 1.976 3.973 54.486", "Ge 1.986 2.000 55.915", "Ge 5.953 5.967 55.915", "Ge 1.986 5.949 55.915", "Ge 5.953 1.982 55.915", "Br 1.938 -1.700 25.853"]}, "notes_on_the_results": {"warnings": ["Inside Ge, a form that bonds across the small cell was relaxed by r²SCAN in the wider one, and ended 1.67 eV under the listed site, with 2 Ge at 2.40 to 2.54 Å from Br. The lower density's values take that.", "A form of the main sites' sort that r²SCAN puts up to 2.3 eV lower was set aside, in which an atom beside Br bonds to one beside its copy in the next cell. Where such forms were tried in a wider cell of bulk-like Si, they didn't survive.", "The cell is so narrow that on a main site, in r²SCAN, Br presses one of its neighbours to 2.73 Å from one of its copy's, against 3.97 Å in the clean cell. So the results may be far from a lone dopant's.", "In r²SCAN the segregation energy from Si₀.₂₅Ge₀.₇₅ changes by +0.15 eV at the lower density, so the main value isn't a lone dopant's."]}, "run_times": ["r²SCAN relaxation in our DFT code, 43 runs (160 to 161 atoms): 164 to 1,444 s each on 16 vCPUs (AMD EPYC, Intel Xeon).", "search of the dopant's sites with the learned potential PET-MAD (160 atoms): 510 s on 16 vCPUs (AMD EPYC).", "r²SCAN single point in our DFT code, 10 runs (2 to 161 atoms): 6 to 131 s each on 16 vCPUs (AMD EPYC).", "r²SCAN relaxation in our DFT code, 11 runs (161 to 321 atoms): 189 to 1,085 s each on 32 vCPUs (AMD EPYC).", "r²SCAN single point in our DFT code, 12 runs (160 to 161 atoms): 230 to 357 s each on 32 vCPUs (AMD EPYC).", "HSE06 single point in our DFT code, 8 runs (160 to 161 atoms): 149 to 213 s each on 32 vCPUs (AMD EPYC).", "r²SCAN single point in our DFT code, 5 runs (320 to 321 atoms): 275 to 553 s each on 60 vCPUs (Intel Xeon).", "r²SCAN band edges of a bulk crystal in our DFT code, 4 runs (2 to 8 atoms): 4 to 10 s each on 16 vCPUs (AMD EPYC).", "HSE06 band edges of a bulk crystal in our DFT code, 2 runs (2 to 8 atoms): 7 to 23 s each on 16 vCPUs (AMD EPYC)."]}